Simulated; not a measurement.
{"formula": "CdZnS2", "space_group": "Pna2_1", "property": "electric field gradients and quadrupole couplings", "method": {"name": "r²SCAN", "program": "dft", "known_error": "In our tests on 74 crystals, 83 quadrupole couplings of various elements lay typically 10% from the measured ones, and within 25% four times in five, though small ones can be far off."}, "notes": ["The gradients are for atoms at rest. Vzz is the tensor's principal value of largest size. A coupling is the size of eQVzz/h, for the isotope's tabulated quadrupole moment Q (Stone, IAEA, INDC(NDS)-0833, 2021). A site's number counts its element's sites in the structure's order.", "The remaining notes are on the crystal's structure and ground state.", "The gap in r²SCAN is typically 20 to 30% too narrow, by our tests."], "caution": "Some of these results are doubtful; see the notes after them.", "structure": {"cell": {"a": 6.866, "b": 7.988, "c": 6.5}, "sites": [["Cd", "4a", 0.0876, 0.1235, 0], ["Zn", "4a", 0.0781, 0.6261, -0.0003], ["S", "4a", 0.0678, 0.6115, 0.6402], ["S", "4a", 0.097, 0.1386, 0.6083]], "relaxed_in": "r²SCAN", "starting_structure": "a calculated one from the Alexandria database"}, "values": {"sites": {"Cd": {"Vzz_1e21_V_per_m2": -0.92, "asymmetry": 0.97}, "Zn": {"Vzz_1e21_V_per_m2": 0.31, "asymmetry": 0.37, "Vzz_axis": "at 59° to its shortest bond (to S)", "isotope": "67Zn", "quadrupole_coupling_size_MHz": 0.926, "highest_NQR_line_MHz": 0.271}, "S1": {"Vzz_1e21_V_per_m2": -0.92, "asymmetry": 0.47, "isotope": "33S", "quadrupole_coupling_size_MHz": 1.54, "highest_NQR_line_MHz": 0.797}, "S2": {"Vzz_1e21_V_per_m2": -0.51, "asymmetry": 0.86, "isotope": "33S", "quadrupole_coupling_size_MHz": 0.85, "highest_NQR_line_MHz": 0.474}}}, "ground_state": {"method": "r²SCAN", "program": "dft", "energy_above_hull_meV_per_atom": 6, "magnetic_order": "none"}, "notes_on_the_results": {"notes": ["Where the asymmetry is near 1, Vzz's sign and axis say little."]}, "run_times": {"this_property": ["r²SCAN single point with electric field gradients (16 atoms, 120 k-points): 51 s on 4 vCPUs (Intel Xeon)."]}}